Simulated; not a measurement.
{"formula": "CuSeO3", "space_group": "P2_1/c", "property": "magnetic ordering temperature, exchange couplings and magnons", "method": {"name": "r²SCAN+U (U = 3 eV on Cu) fit to collinear orders' energies, with a classical Monte Carlo", "program": "The DFT code and UppASD 6.0.2", "known_error": "Our tests had too few crystals with such spins to give its error."}, "notes": ["The couplings are from the energies of collinear orders, with the relaxed crystal held. 22 runs were made, in cells of up to 80 atoms. The k-meshes have 12 to 27 points.", "The magnons are from linear spin-wave theory without anisotropy.", "Without a U, this fit gave KCuF₃ five times its measured temperature, so with spins on Cu its temperatures may be far too high.", "The Curie–Weiss temperature is much rougher than an ordering temperature, and can have the wrong sign where couplings compete.", "A coupling's neighbours are the number of such pairs that an atom of its first site has, on average.", "With the same couplings, quantum spins S would have mean-field and Curie–Weiss temperatures (S + 1)/S times as large as these classical ones.", "With a U the couplings and magnons may still be too strong. Classical spins order too low, which can hide that in the temperature.", "An element's sites are numbered as they come in the structure.", "The remaining notes are on the crystal's structure and ground state.", "In our tests on ten oxides and oxychlorides of divalent Cu, the gap in r²SCAN with a U missed measured ones by 0.4 eV on average, and was from 1.0 too narrow to 0.4 too wide.", "r²SCAN+U can choose the wrong magnetic order, or give one to a crystal that really has none."], "structure": {"cell": {"a": 7.72, "b": 8.284, "c": 10.599, "beta": 127.28}, "sites": [["Cu", "4e", 0.0545, 0.2051, 0.0283], ["Cu", "4e", 0.2982, 0.1004, 0.8842], ["Se", "4e", 0.1462, 0.0305, 0.3297], ["Se", "4e", 0.4068, 0.6359, 0.2088], ["O", "4e", 0.0285, 0.565, 0.3693], ["O", "4e", 0.0387, 0.0623, 0.6573], ["O", "4e", 0.1616, 0.2186, 0.4102], ["O", "4e", 0.2516, 0.6988, 0.6599], ["O", "4e", 0.3526, 0.2204, 0.2307], ["O", "4e", 0.4597, 0.5823, 0.3877]], "relaxed_in": "r²SCAN+U (U = 3 eV on Cu)", "starting_structure": "a measured one from the Crystallography Open Database"}, "values": {"neel_temperature_K": 13, "mean_field_temperature_K": 57, "curie_weiss_temperature_K": -14, "model_keeps_the_order": true, "magnon_bandwidth_meV": 30, "fastest_magnon_speed_km_per_s": 5.5, "slowest_magnon_speed_km_per_s": 1.7, "mean_spins_with_what_they_induce_μB": {"Cu1": 1.0, "Cu2": 1.0}, "chief_couplings": [{"pair": "Cu2–Cu2", "distance_Å": 3.04, "neighbours": 1, "spins": "opposed", "J_meV": -13.3}, {"pair": "Cu2–Cu2", "distance_Å": 5.53, "neighbours": 2, "spins": "parallel", "J_meV": -0.6}, {"pair": "Cu1–Cu2", "distance_Å": 3.18, "neighbours": 1, "spins": "parallel", "J_meV": 1.8}, {"pair": "Cu1–Cu2", "distance_Å": 3.43, "neighbours": 1, "spins": "parallel", "J_meV": 0.6}, {"pair": "Cu1–Cu2", "distance_Å": 4.21, "neighbours": 1, "spins": "parallel", "J_meV": 1.9}, {"pair": "Cu1–Cu2", "distance_Å": 4.78, "neighbours": 1, "spins": "parallel", "J_meV": 0.5}, {"pair": "Cu1–Cu2", "distance_Å": 5.16, "neighbours": 1, "spins": "opposed", "J_meV": 0.5}, {"pair": "Cu1–Cu1", "distance_Å": 5.35, "neighbours": 2, "spins": "parallel", "J_meV": -0.45}, {"pair": "Cu1–Cu1", "distance_Å": 6.22, "neighbours": 2, "spins": "opposed", "J_meV": -1.3}]}, "measured": ["The measured magnetic order is antiferromagnetic, in a non-collinear pattern, at 1.5 K, by neutron diffraction, on a powder and a single crystal (Cvitanić et al., arXiv:1801.01431, 2018).", "The measured Néel temperature is 8 K, by magnetic susceptibility, on a single crystal (Živković et al., arXiv:1208.3326, 2012).", "A real order can be non-collinear, or repeat over a longer distance than any of the few arrangements that are calculated."], "ground_state": {"method": "r²SCAN+U", "program": "dft", "energy_above_hull_meV_per_atom": 0, "magnetic_order": "antiferromagnetic"}, "notes_on_the_results": {"notes": ["They are fitted to E = −Σ J e·e over pairs of unit vectors, so a positive J favours parallel spins. There are 16 couplings, out to 6.2 Å, which take in those of longer bonds. Of the couplings, 7 are too small to tell from none, and taken as none. The fit misses the energies by 0.12 meV per spin, where those energies span 13 meV per spin.", "All of one atom's couplings add up to: Cu1 +5.95, Cu2 +16.4 meV. In such a sum each counts as positive where it favours this order. In the model, parallel spins lie 7.4 meV per spin above this order, with the structure held.", "In the model this order is stable against every small turn, so no spiral, canting or other order lies lower."]}, "run_times": {"this_property": ["r²SCAN+U single point, 22 runs (spin-polarised): from 18 s to 95 s (both of those: 80 atoms, 12 k-points) on 16 vCPUs, summing to 15 min.", "UppASD, classical Heisenberg Monte Carlo temperature scan with the model's ground state and spin waves (16 spins and 68 couplings per cell, supercells of some thousands of spins): 38 s on 16 vCPUs (AMD EPYC).", "Together these used 4.1 vCPU-hours."]}}